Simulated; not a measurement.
{"formula": "Sr2Rh4Sb3", "space_group": "Cmce", "property": "electric field gradients and quadrupole couplings", "method": {"name": "r²SCAN", "program": "dft", "known_error": "In our tests on 74 crystals, 83 quadrupole couplings of various elements lay typically 10% from the measured ones, and within 25% four times in five, though small ones can be far off."}, "notes": ["The gradients are for atoms at rest. Vzz is the tensor's principal value of largest size. A coupling is the size of eQVzz/h, for the isotope's tabulated quadrupole moment Q (Stone, IAEA, INDC(NDS)-0833, 2021). A site's number counts its element's sites in the structure's order.", "Spin–orbit coupling is left out, which can move the gradients at and beside Sb. In our tests it moved some heavy elements' by next to nothing, and Bi's in Bi₂Se₃ by over half."], "caution": "Some of these results are doubtful; see the notes after them.", "values": {"sites": {"Sr": {"Vzz_1e21_V_per_m2": 3.34, "asymmetry": 0.17, "isotope": "87Sr", "quadrupole_coupling_size_MHz": 24.6, "highest_NQR_line_MHz": 4.1}, "Rh1": {"Vzz_1e21_V_per_m2": 4.98, "asymmetry": 0.38}, "Rh2": {"Vzz_1e21_V_per_m2": -2.17, "asymmetry": 0.35}, "Sb1": {"Vzz_1e21_V_per_m2": 8.81, "asymmetry": 0.36, "Vzz_axis": "at 78° to its shortest bond (to Rh)", "isotope": "121Sb", "quadrupole_coupling_size_MHz": 116, "highest_NQR_line_MHz": 33.8}, "Sb2": {"Vzz_1e21_V_per_m2": 18.9, "asymmetry": 0.68, "Vzz_axis": "along a", "isotope": "121Sb", "quadrupole_coupling_size_MHz": 248, "highest_NQR_line_MHz": 69.1}}}, "structure": {"cell": {"a": 6.21, "b": 15.984, "c": 7.503}, "sites": [["Sr", "8f", 0, 0.1004, 0.4166], ["Rh", "8e", 0.25, 0.4266, 0.25], ["Rh", "8f", 0, 0.1764, 0.0137], ["Sb", "4a", 0, 0, 0], ["Sb", "8e", 0.25, 0.2631, 0.25]], "relaxed_in": "r²SCAN", "starting_structure": "a calculated one from the Alexandria database"}, "ground_state": {"method": "r²SCAN", "program": "dft", "energy_above_hull_meV_per_atom": 71, "magnetic_order": "none"}, "notes_on_the_results": {"notes": ["By Löwdin's projections, Sb1's p orbital along the axis of Vzz holds 1.12 electrons, and the two across it 1.16 each on average; Sb2's p orbital along the axis of Vzz holds 0.97 electrons, and the two across it 1.15 each on average. These counts move charge from anions to cations, so they compare only between sites with like neighbours, and to about 0.03 electron. In our tests an imbalance of under 0.2 electron followed the gradient poorly.", "At Sr, Rh1 and Rh2, a coarser mesh of k-points may change the gradient by up to a quarter, or by 0.04 × 10²¹ V/m² where it is small."]}, "run_times": {"this_property": ["r²SCAN single point with electric field gradients, 2 runs (18 atoms): 30 s (480 k-points) and 33 s (240 k-points) on 16 vCPUs (Intel Xeon).", "r²SCAN single point (18 atoms, 240 k-points): 80 s on 16 vCPUs (Intel Xeon).", "Together these used 38 vCPU-minutes."]}}